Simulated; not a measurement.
{"formula": "C30H16CuN6O2", "space_group": "P-1", "property": "orbital make-up of the electronic states", "method": {"name": "r²SCAN+rVV10, with Löwdin's projections of the states", "program": "our DFT code", "known_error": "In our tests on 61 crystals, our DFT code and VASP agreed within 0.05 eV on a centre and 1 point on a share nine times in ten, but another choice of orbitals often changes a share by 10 to 60% of itself, and typically moves a centre by 0.1 eV, or by 0.3 for an early metal's d and 0.7 for a metal's p."}, "notes": ["Our DFT code projects the states on free atoms' orbitals, made orthogonal by Löwdin's method, and our own script averages over energy, so counts and shares are approximate.", "A shell's centre is the mean energy of the middle 80% of its filled states, over all its element's atoms, and its marks are the means around their 10% and 90% points. Its count includes its share of the bonds, so a formally empty shell has one too.", "Energies are from the valence-band top, and states are counted down to −12 eV. A shell may have gaps between its marks, so its centre is a mean and needn't be a level. Weight in a distant band can pull a mark far out, and the centre too.", "The shares of the highest filled and the lowest empty state are means over any states that are degenerate with them. Those within 0.3 eV can differ, since a flatter band nearby can outweigh that state.", "The rest of the states lies in shells that aren't named, such as most elements' outer s, or in no orbital, as between the atoms. Most metals' empty p shells aren't projected on, so their neighbours' counts and shares take in part of that weight.", "The remaining notes are on the crystal's structure and ground state.", "r²SCAN binds monovalent Cu in oxides too weakly against divalent Cu and the metal, by about 0.1 eV for each Cu atom in our test against measurement. So it makes Cu₂O unstable against CuO and Cu, though the real one is stable.", "Without a U, the gap in r²SCAN+rVV10 of a compound with moments on an open d shell can be several times too narrow.", "r²SCAN+rVV10 can choose the wrong magnetic order, or give one to a crystal that really has none."], "caution": "Some of these results are doubtful; see the notes after them.", "values": {"filled_shells": {"Cu 3d": {"electrons_per_atom": 9.3, "centre_eV": -2.81, "lower_mark_eV": -5.2, "upper_mark_eV": -1.6}, "C 2p": {"electrons_per_atom": 2.6, "centre_eV": -5.64, "lower_mark_eV": -10.2, "upper_mark_eV": -2.0}, "O 2p": {"electrons_per_atom": 4.7, "centre_eV": -4.17, "lower_mark_eV": -7.7, "upper_mark_eV": -0.9}, "N 2p": {"electrons_per_atom": 3.5, "centre_eV": -4.58, "lower_mark_eV": -7.5, "upper_mark_eV": -2.6}, "H 1s": {"electrons_per_atom": 0.7, "centre_eV": -6.43, "lower_mark_eV": -10.0, "upper_mark_eV": -3.9}}, "shares_within_0.3_eV_of_the_valence_band_top_percent": {"C 2p": 69, "O 2p": 22, "N 2p": 5, "Cu 3d": 3, "the rest": 1}, "shares_within_0.3_eV_of_the_conduction_band_bottom_percent": {"C 2p": 75, "N 2p": 19, "O 2p": 5, "the rest": 1}, "shares_of_the_highest_filled_state_percent": {"C 2p": 70, "O 2p": 22, "Cu 3d": 4, "N 2p": 2, "the rest": 1}, "shares_of_the_lowest_empty_state_percent": {"C 2p": 75, "N 2p": 17, "O 2p": 7, "Cu 3d": 1, "the rest": 1}, "other_spins_edge_below_the_valence_band_top_eV": 0.06, "other_spins_edge_above_the_conduction_band_bottom_eV": 0.01, "top_and_bottom_have_opposite_spins": true}, "structure": {"cell": {"a": 6.954, "b": 7.408, "c": 11.663, "alpha": 82.3, "beta": 86.92, "gamma": 68.26}, "sites": [["Cu", "1a", 0, 0, 0], ["C", "2i", 0.0458, 0.7635, 0.6138], ["C", "2i", 0.0996, 0.9055, 0.342], ["C", "2i", 0.1276, 0.0589, 0.3901], ["C", "2i", 0.1505, 0.2187, 0.1106], ["C", "2i", 0.1852, 0.3638, 0.1622], ["C", "2i", 0.3148, 0.0312, 0.1167], ["C", "2i", 0.3148, 0.0309, 0.443], ["C", "2i", 0.3407, 0.1855, 0.4941], ["C", "2i", 0.3496, 0.2034, 0.825], ["C", "2i", 0.3733, 0.3226, 0.2174], ["C", "2i", 0.3952, 0.3395, 0.8764], ["C", "2i", 0.4129, 0.7154, 0.0696], ["C", "2i", 0.4685, 0.8591, 0.7766], ["C", "2i", 0.4813, 0.8447, 0.4505], ["C", "2i", 0.4956, 0.0105, 0.8276], ["O", "2i", 0.0192, 0.7593, 0.9418], ["N", "2i", 0.0767, 0.7777, 0.3042], ["N", "2i", 0.1926, 0.6219, 0.6146], ["N", "2i", 0.2736, 0.895, 0.0665], ["H", "2i", 0.0661, 0.5085, 0.1592], ["H", "2i", 0.2164, 0.3278, 0.4891], ["H", "2i", 0.2036, 0.2429, 0.781], ["H", "2i", 0.2854, 0.4886, 0.8755], ["H", "2i", 0.3255, 0.8872, 0.7322], ["H", "2i", 0.3673, 0.6143, 0.0292], ["H", "2i", 0.3933, 0.4374, 0.2584], ["H", "2i", 0.4649, 0.7253, 0.4126]], "relaxed_in": "r²SCAN+rVV10", "starting_structure": "a measured one from the Crystallography Open Database"}, "ground_state": {"method": "r²SCAN+rVV10", "program": "our DFT code", "energy_above_hull_meV_per_atom": 295, "magnetic_order": "ferromagnetic", "kind_of_order_is_decided_in_this_method": false}, "notes_on_the_results": {"notes": ["What a shell has below the lowest energy that is counted, as in the 2s bands of N, O and F, is left out, so its count can be short. That limit may run through a band here, so the marks and centres of C 2p and H 1s may depend on it.", "The remaining notes are on the crystal's structure and ground state.", "Its volume ends 7% smaller than in the measured structure from which it began. The calculation leaves out thermal and zero-point expansion.", "The magnetic order is undecided, since the lowest states are too close to rank with confidence."]}, "run_times": {"this_property": ["Our DFT code, r²SCAN+rVV10 single point with density of states (55 atoms, 75 k-points, 360-point k-mesh for the density of states, spin-polarised): 8.2 min on 16 vCPUs (AMD EPYC)."]}}